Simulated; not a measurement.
{"film": "amorphous InGaZnO₄ (cooled at 3 K/ps)", "defect": "one Cl in place of an O", "series": "Cl atoms in place of O in amorphous InGaZnO₄ (cooled at 3 K/ps), from site to site", "method": "Plane-wave PAW DFT in our DFT code, at the one k-point (¼, ¼, ¼) and at the film's own fixed lattice. r²SCAN found the structures, with the middle of a smooth cutoff at 330 eV in the searches and then at 540 eV. HSE06, DD-PBE0 and HISS are single points at those structures, at 510 eV. DD-PBE0 has 1/ε∞ = 0.275 of exact exchange, by the film's calculated ε∞, and HISS is a double range-separated hybrid. An even number of electrons was relaxed without spin, and then tested for a lower magnetic state in r²SCAN, but not in the hybrids. \"HSE06, relaxed\" is no single point, but has each structure converged again in HSE06. At each charge DFT relaxed starting structures about the site. Where a first round of those gave a form of the wanted sort, with an even number of electrons, a learned potential proposed more. The lowest form of that sort was taken, which needn't be the lowest in the cell. Where hops were searched, it then settled, step by step, into any lower minimum that it reaches with its charge kept, either over less than 0.2 eV or, if that minimum is no hop away, by a way no higher than its lowest hop. The film wasn't annealed about it. At +1 it's the ion Cl⁻ at the chosen O's site, or within 2.5 Å of it. At −1, r²SCAN searched for a form that traps two further electrons on metals, of which one lies within 4.2 Å of that site or of the ion. Where there is none, or the level (+1/−1) lies over the conduction edge, it's a shallow donor as far as this search shows, and any such trap is at most metastable. Its starts had the ion at or beside its site, so that form and level are for an ion that has had no time to diffuse away. Parting into a neutral vacancy and a distant ion is often lower, and is estimated apart, where both were calculated. That adds the vacancy's formation energy to that of the added ion that is its cell's lowest in r²SCAN, with no interaction or barrier. Charge 0 wasn't searched, since all three traps of one electron that we tested gave it to the band in a larger cell. A formation energy has the Fermi level at the same method's conduction edge, counts Cl from ½Cl₂ and O from ½O₂ at rest, and has Kumagai and Oba's correction for a charge's images. A level (q/q′) is the Fermi level at which those charges' lowest forms tie. Unless they say otherwise, levels are counted from the same method's conduction edge in the perfect cell, with its atoms at rest, so a positive one is in the band. The valence edge is that cell's highest filled level, and a level under it means that the holes would rather be in the band. Two charges' forms may lie at different places, and what is calculated from both then includes the energy of that move. The edges are from a 2×2×2 mesh through Γ. Electrons that spread over more than a quarter of the atoms are the band's, and give no value. Atoms' charges and spins, lengths and harmonic wavenumbers are r²SCAN's, the last with all but the defect's own atoms held. A free energy adds the ideal gases, those atoms' modes and an O₂'s spin states, less the chosen O's three modes for each O of the film that those atoms include or replace, and no other change in the film's vibrations or edges. To see whether the glass itself had relaxed, each of r²SCAN's forms was undone and relaxed, which can miss a gain. A form one hop away wasn't, and may include one. It's the end of a hop that was recorded, and others may end lower. In, Ga and Zn count as bonded to O, F or N within 2.65, 2.35 and 2.5 Å, and to Cl within 0.35 more. Two anions are bonded within 2.1 Å, or 2.3 with Cl. A metal's count of O leaves out an added O₂. Its bond to O is broken or made if it passes that length by 0.15 Å on both sides. Coordinates are in Å from the middle of the defect's anions, or from the O that has most of a lone hole, as are a form's distances to the chosen site and to other forms. The film's change leaves out any atom that is added or taken out, with its bonds.", "film's_making": "The film is modelled by 8 cubic, periodic and stoichiometric cells of 168 atoms, with no surface and no hydrogen of their own. A learned potential cooled each from a melt, at 3 K/ps from 1,900 to 700 K, at no pressure. r²SCAN relaxed the cells to zero pressure, though a cube keeps a shear stress of about 1 GPa, and aged them: it put a vacancy (neutral, and +2) or a proton at each O, or a hydride beside each metal atom, relaxed, undid that and relaxed again, and kept any form that was over 0.04 eV lower with no O–O or metal–metal bond. A wider search can still find lower ones. A sputtered or ALD film isn't made so, and its structure may differ.", "known_errors": "At 30 sites of ten such defects in three compositions, r²SCAN's search was repeated with up to twice the starts and other random shakes. Of their 55 forms, 51 kept their energy within 0.05 eV. The other four differed by 0.3 to 0.5 eV (20 to 35% of r²SCAN's mean gap), two each way, so a search can miss a lower form. The two that fell were among the five traps beside F or Cl, so the level (+1/−1) may well be too high, there by 0.15 eV. In cells four times as large, relaxed again in r²SCAN at the lower cutoff and with no new search, 55 formation energies moved by 0.13 eV, and 39 levels by 0.12 (root mean squares; both about 9% of that gap). Those of charged added O, of two holes and of two trapped electrons moved by up to 0.5. At the same structures, 16 r²SCAN levels differed in VASP by 0.04 eV, and 47 formation energies by 0.08 (root mean squares; 3 and 6% of that gap). At 15 sites this defect's formation energy at +1 was higher there, by 0.13 eV (9%) on average, for a reason that we haven't traced. From each method's conduction edge, 27 two-electron levels of added O, and of N, F or Cl in an O's place, lay on average 0.60 eV higher in r²SCAN than in the RPA with G₀W₀'s edge, and 0.42 higher in HSE06 (20 and 14% of G₀W₀'s gap). DD-PBE0's and HISS's differed from the RPA's by 2 and 4% of it (root mean squares).", "lab_check": "No energy or level of this defect in an amorphous film was compared with a measurement, so those and their trends with composition are unchecked. In crystals, the enthalpies of making ZnCl₂, GaCl₃ and InCl₃ from their metals' oxides and Cl₂, with O₂ given off, were compared with measured ones, at 298 K and with r²SCAN's harmonic modes. HSE06's were 0.06 eV off for each Cl (a root mean square; 25% of these small enthalpies), within our bar of 0.2 eV, r²SCAN's 28%, DD-PBE0's 24% and HISS's 9%. HSE06's changes between metals were off by 12% of the measured changes, within our bar of 50%. None has dispersion, which would lower these open crystals, so errors may cancel there. HSE06's gap of amorphous InGaZnO₄ is 21% under measured ones, and DD-PBE0's and HISS's are 8 to 9% over.", "cell": {"atoms": "In24 Ga24 Zn24 O96", "side_Å": 12.86, "film's_density_g/cm³": 5.88}, "site": "cell 1, site 100 (Ga3), an O that was chosen at random, apart from its cell's others", "that_O_in_the_perfect_film": {"its_metals_(and_how_many_O_each_has)": "Ga at 1.89 Å (5 O), Ga at 1.89 Å (4 O), Ga at 1.92 Å (5 O)", "Bader_charge_e": -1.34, "electron's_potential_energy_over_the_mean_at_O_eV": -0.28, "atoms_within_3.5_Å_of_it_xyz": "O 0.00 0.00 0.00; Ga 0.91 -0.02 -1.66; Ga 0.94 -1.48 0.71; Ga -1.25 1.41 0.40; O 1.82 -1.76 -0.91; O 0.07 1.65 -2.16; O 2.10 -0.47 1.67; O -2.56 0.73 -0.94; O 0.31 2.37 1.64; Ga 1.57 1.18 2.23; O -0.25 -0.97 -2.82; O -0.17 -2.89 0.89; O -2.09 1.30 2.02; O -1.21 3.25 -0.34"}, "cell's_gap_eV": {"r²SCAN": 1.43, "HSE06": 2.54, "DD-PBE0": 3.48, "HISS": 3.46, "HSE06, relaxed": 2.58}, "calculated_static_permittivity_in_the_correction": 12.8, "charges": [{"charge": "+1", "starting_structures": "26", "it_is": "a chloride ion", "its_anions": [{"atom": "Cl", "its_metals_(and_how_many_O_each_has)": "Ga at 2.48 Å (4 O), Ga at 2.49 Å (4 O), Ga at 2.63 Å (4 O), Zn at 2.64 Å (4 O)", "Bader_charge_e": -0.68}], "from_the_chosen_site_Å": 0.92, "film's_change": {"furthest_move": "Ga by 0.87 Å", "move_over_0.5_Å": "2 Ga and 3 O", "bonds_broken": "1 Ga–O", "bonds_made": "2 Ga–O"}, "atoms_within_3.5_Å_xyz": "Cl 0.00 0.00 0.00; Ga 1.65 0.27 -1.84; Ga -0.85 2.33 0.18; Ga 2.07 -1.39 0.84; Zn -1.23 -1.77 1.52; O -2.05 1.52 -1.16; O 0.65 -2.53 1.10; O 0.76 1.97 -1.97; O 2.68 0.32 1.19; O 2.43 -1.34 -1.03; O -2.80 -0.88 0.82; O 0.42 -0.41 -3.09; Zn -3.06 -0.18 -0.95; O -1.64 2.15 1.82; O 0.78 2.98 1.20; Ga 2.10 1.88 1.86; In -0.52 -2.19 -2.53; O -1.18 -0.71 3.15", "its_own_atoms'_wavenumbers_cm⁻¹": [272, 227, 147], "formation_energy_eV": {"r²SCAN": 1.3, "HSE06": 1.59, "DD-PBE0": 1.97, "HISS": 2.06, "HSE06, relaxed": 1.62}, "of_which_the_images'_correction_in_r²SCAN_eV": 0.09, "to_add_for_a_free_energy_eV": {"against": "1 bar of Cl₂ and 0.2 bar of O₂", "100 °C": -0.05}}, {"charge": "−1", "starting_structures": "53, of which 28 shared their charge with a band, or had no bond to hold it", "it_is": "a chloride ion, with two electrons trapped near it", "its_anions": [{"atom": "Cl", "its_metals_(and_how_many_O_each_has)": "Ga at 2.52 Å (2 O), Ga at 2.58 Å (4 O)", "Bader_charge_e": -0.7}], "trapped_electrons": {"of_the_highest_filled_level": "Ga with 2 O has 17% (and gains 0.83 e), Ga with 4 O has 11% (and gains 0.42 e)", "closest_of_those_metals": "Ga–Ga at 2.50 Å, against 3.14 in the perfect film"}, "from_the_chosen_site_Å": 0.73, "film's_change": {"furthest_move": "O by 1.62 Å", "move_over_0.5_Å": "7 O, 2 Ga and 1 In", "bonds_broken": "1 In–O and 3 Ga–O", "bonds_made": "2 In–O, 3 Ga–O and 1 Zn–O"}, "atoms_within_3.5_Å_xyz": "Cl 0.00 0.00 0.00; Ga 1.72 0.54 -1.75; Ga -1.11 2.29 0.44; Ga 1.95 -1.60 1.07; O -2.18 1.49 -0.96; Zn -1.41 -1.78 1.73; O 2.49 0.11 1.48; O 0.41 -0.36 -2.89; O 0.42 -2.61 1.36; O 2.23 -1.96 -0.70; O 0.84 2.14 -2.16; Zn -3.05 -0.28 -0.79; O 0.59 2.84 1.34; In -0.45 -2.19 -2.29; O -2.95 -0.93 1.00; Ga 1.88 1.72 2.02; In -1.02 1.42 -2.98; O -1.83 2.09 2.09", "its_own_atoms'_wavenumbers_cm⁻¹": [242, 184, 154], "trapped_electrons'_Kohn–Sham_level_from_the_conduction_edge_eV": {"r²SCAN": -1.06, "HSE06": -1.84, "DD-PBE0": -2.73, "HISS": -2.55, "HSE06, relaxed": -1.85}, "formation_energy_eV": {"r²SCAN": 3.15, "HSE06": 3.17, "DD-PBE0": 2.76, "HISS": 3.02, "HSE06, relaxed": 3.14}, "of_which_the_images'_correction_in_r²SCAN_eV": 0.09, "to_add_for_a_free_energy_eV": {"against": "1 bar of Cl₂ and 0.2 bar of O₂"}}], "between_the_charges'_forms_in_r²SCAN_Å": {"+1 and −1": 0.3}, "levels_from_the_conduction_edge_eV": {"(+1/−1)": {"r²SCAN": 0.93, "HSE06": 0.79, "DD-PBE0": 0.4, "HISS": 0.48, "HSE06, relaxed": 0.76}}, "stablest_of_these_charges_at_the_conduction_edge,_before_any_hop": {"r²SCAN": "+1", "HSE06": "+1", "DD-PBE0": "+1", "HISS": "+1", "HSE06, relaxed": "+1"}, "those_methods_agree_on_it": true, "formation_energy_of_this_site's_bare_vacancy,_before_any_settling_elsewhere,_by_charge_eV": {"+2": {"r²SCAN": 1.87, "HSE06": 2.05, "DD-PBE0": 2.88, "HISS": 3.05, "HSE06, relaxed": 2.15}, "0": {"r²SCAN": 3.78, "HSE06": 3.64, "DD-PBE0": 3.68, "HISS": 3.95, "HSE06, relaxed": 3.64}}, "energy_of_filling_it_from_½Cl₂,_with_electrons_at_the_conduction_edge_eV": {"from charge 0 to +1": {"r²SCAN": -2.48, "HSE06": -2.05, "DD-PBE0": -1.71, "HISS": -1.89, "HSE06, relaxed": -2.02}, "from charge +2 to +1": {"r²SCAN": -0.57, "HSE06": -0.46, "DD-PBE0": -0.92, "HISS": -0.99, "HSE06, relaxed": -0.52}}, "if_it_parts_into_that_vacancy_and_a_distant_ion": {"added_ions_compared_in_this_cell": 1, "formation_energy_of_the_lowest_at_−1_eV": {"r²SCAN": -0.43, "HSE06": -0.3, "DD-PBE0": -0.76, "HISS": -0.9, "HSE06, relaxed": -0.34}, "its_sum_with_the_neutral_vacancy's_eV": {"r²SCAN": 3.35, "HSE06": 3.34, "DD-PBE0": 2.92, "HISS": 3.04, "HSE06, relaxed": 3.3}, "that_sum_over_the_searched_form_at_−1_eV": {"r²SCAN": 0.2, "HSE06": 0.17, "DD-PBE0": 0.16, "HISS": 0.02, "HSE06, relaxed": 0.16}, "level_(+1/−1)_with_that_sum,_from_the_conduction_edge_eV": {"r²SCAN": 1.03, "HSE06": 0.88, "DD-PBE0": 0.48, "HISS": 0.49, "HSE06, relaxed": 0.84}}, "notes": ["At charge +1, the film doesn't go back once the defect is undone, but in r²SCAN stays 0.35 eV over where it began.", "At charge −1, the film doesn't go back once the defect is undone, but in r²SCAN stays 0.35 eV over where it began.", "In r²SCAN, HSE06, DD-PBE0, HISS and relaxed HSE06 it's a shallow donor here, unless the ion can leave its site behind, and this form at −1 is at most metastable."], "note_on_the_runs": "A run of rough relaxations has up to four, with the time of all and the steps of the longest.", "run_times": ["rough r²SCAN relaxations of a search, in our DFT code, 38 runs (168 atoms): 102 to 2,064 s each on 4 vCPUs (AMD EPYC, Intel Xeon).", "relaxations with a learned potential, and not DFT (168 atoms): 8 s on one shared H100.", "r²SCAN relaxation and single point, in our DFT code, 5 runs (168 atoms): 169 to 796 s each on 8 vCPUs (AMD EPYC, Intel Xeon).", "single points in HSE06, DD-PBE0, HISS, with the search for lower states, in our DFT code, 2 runs (168 atoms): 42 to 43 s each on one H100.", "HSE06 relaxation and single point, in our DFT code, 2 runs (168 atoms): 23 to 31 s each on one H100.", "r²SCAN force constants by finite differences, in our DFT code, 3 runs (168 atoms): 161 to 467 s each on 8 vCPUs (AMD EPYC, Intel Xeon).", "the molecule Cl₂ in each method, with its modes, in our DFT code (2 atoms): 314 s on 8 vCPUs (Intel Xeon).", "the molecule O₂ in each method, in our DFT code (2 atoms): 256 s on 8 vCPUs (AMD EPYC).", "rough r²SCAN relaxations of a search, in our DFT code (168 atoms): 59 s on 8 vCPUs (AMD EPYC).", "single points in HSE06, DD-PBE0, HISS, with the search for lower states, in our DFT code (168 atoms): 66 s on one H200.", "HSE06 relaxation and single point, in our DFT code (168 atoms): 23 s on one H200.", "single points in r²SCAN, HSE06, DD-PBE0, HISS, with the search for lower states, in our DFT code (168 atoms): 127 s on one H200.", "single points in HSE06, with the search for lower states, in our DFT code (168 atoms): 34 s on one H200."]}